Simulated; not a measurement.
{"formula": "MgSnAsP", "space_group": "I2_12_12_1", "property": "point defect", "of": {"defect": "P vacancy"}, "method": {"name": "HSE06 supercell at one k-point, with the atoms held where r²SCAN+rVV10 left them after a search in PBEsol, and corrected for its size", "program": "VASP 6.6.1, with our DFT code for the band gap and the permittivities, and pydefect 0.10.1 for the correction", "known_error": "Seven anion vacancies' levels were 0.5 eV from measured ones on average."}, "notes": ["Charges from +3 to −3 were calculated, in a supercell of 48 atoms whose images lie 11.1 Å apart. There, at one mean-value k-point, away from Γ, VASP relaxed 17 defect structures with PBEsol, and then, with r²SCAN+rVV10, the best at each charge that the defect held. A relaxation stops, often at its first step in the second functional, once it is predicted to gain under 4 meV more in the first or 8 meV in the second, and that gain is counted. One that runs out of steps may have up to 50 meV left. The size correction (after Kumagai and Oba) uses a static permittivity of 10.9 to 11.8 by axis.", "The remaining notes are on the crystal's structure and ground state.", "The gap in r²SCAN+rVV10 is typically 20 to 30% too narrow, by our tests."], "caution": "Some of these results are doubtful; see the notes after them.", "structure": {"cell": {"a": 5.934, "b": 6.011, "c": 11.674}, "sites": [["Mg", "4c", 0, 0.25, 0.1169], ["Sn", "4c", 0, 0.25, 0.6235], ["As", "4a", 0.7562, 0, 0.25], ["P", "4b", 0.25, 0.9916, 0]], "relaxed_in": "r²SCAN+rVV10", "starting_structure": "a calculated one from the Open Quantum Materials Database"}, "values": {"host_band_gap_eV": 1.71, "stable_charges": [1, 0, -1], "transition_levels": [{"charges": "+1/0", "above_valence_band_eV": 0.74, "below_conduction_band_eV": 0.98}, {"charges": "0/-1", "above_valence_band_eV": 0.92, "below_conduction_band_eV": 0.79}]}, "ground_state": {"method": "r²SCAN+rVV10", "program": "our DFT code", "energy_above_hull_meV_per_atom": 3, "magnetic_order": "none"}, "notes_on_the_results": {"notes": ["VASP then ran HSE06 on four of the defect's structures and on the perfect cell, with the atoms held. Those are the states that were stable in r²SCAN or might become so, and the hybrid hasn't tested any other charge. The valence-band top is the perfect cell's highest level, moved by r²SCAN's step from its k-point to the true top, and the gap of 1.7 eV is HSE06's by our DFT code. These values leave out spin–orbit coupling, which narrows the ground state's gap by 0.04 eV.", "As the Fermi level rises through the gap, the defect's charge goes from +1 to 0, then −1. (+1/0) lies 0.74 eV above the valence-band top and 0.98 eV below the conduction-band bottom. (0/−1) lies 0.92 eV above the valence-band top and 0.79 eV below the conduction-band bottom.", "Counting from the valence-band top, the study from r²SCAN+rVV10's energies, in the same gap, has (+1/0) at 0.65 eV; (0/−1) at 0.88 eV.", "At a charge of +1, its 2 nearest Sn (at first 2.53 Å away) move about 0.3 Å inwards, and its 2 nearest Mg (at first 2.54 Å away) move about 0.4 Å outwards. At a charge of 0, with one unpaired electron and 70% of the atoms' spin on two Sn and two As, its 2 nearest Sn (at first 2.53 Å away) move about 0.25 Å inwards, and its 2 nearest Mg (at first 2.54 Å away) move about 0.05 Å outwards. At a charge of −1, its 2 nearest Sn (at first 2.53 Å away) move about 0.3 Å inwards, and its 2 nearest Mg (at first 2.54 Å away) move about 0.2 Å inwards.", "The charge 0 is stable by only 0.09 eV, which is within this method's error, so it may not be stable at all."]}, "run_times": {"this_property": ["Our DFT code, r²SCAN single point, 2 runs (8 atoms): 4 s (48 k-points) and 14 s (200 k-points) on 4 vCPUs.", "Our DFT code, r²SCAN single point with band energies, 3 runs (8 atoms): from 5 s (5×5×5 k-mesh, bands at 4 k-points) to 22 s (48 k-points, bands at 76 k-points) on 4 vCPUs, summing to 41 s.", "Our DFT code, HSE06 single point with band energies (8 atoms, 75 k-points, bands at 3 k-points): 69 s on 16 vCPUs (AMD EPYC).", "Our DFT code, r²SCAN DFPT Γ-point phonons, permittivity and Born charges with their ground state (8 atoms, 135 k-points, 540-point k-mesh for the density and further k-points of its own for the field's response): 82 s on 16 vCPUs (AMD EPYC).", "pydefect, finite-size charge corrections, 21 runs: 2 s each on 4 vCPUs (AMD EPYC), summing to 42 s.", "Its runs, timed or not, include those on the perfect crystal, and the semilocal search for the defect's structures."]}}